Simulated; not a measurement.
{"formula": "TaSi2", "space_group": "P6_422", "property": "thermal expansion", "method": {"name": "the quasi-harmonic approximation to first order (Grüneisen's relation), by finite displacements in r²SCAN", "program": "The DFT code for the forces and stresses, with our own scripts for the phonons and their sums", "known_error": "In our test of r²SCAN on 24 metals, mostly elements, the mean coefficient near 300 K was typically 10% from the measured one, and nine in ten were within 27%, while along an axis r²SCAN and PBEsol differed by up to 7 × 10⁻⁶/K in seven metals, and by 17 in a layered one."}, "notes": ["The phonons are frozen waves at one special wavevector, in a supercell of 18 atoms, with the crystal pulled and pushed by up to 0.8%.", "The modes and the stiffness are kept as at 0 K, so above 300 K a real crystal's coefficient usually rises further than these do.", "The full quasi-harmonic approximation, which lets the crystal soften as it swells and here, as a simplification, takes each frequency as a straight line in the strain, is no surer than the first order.", "In our test, a finer set of wavevectors typically moved the Grüneisen parameter of a group of modes by under 0.1, but by up to 0.4, and its mean frequency by up to 6%.", "The listed modes are at the volume of 0 K, and their Grüneisen parameters are for pressure from all sides. A single mode's is less sure than a group's, above all at a low frequency.", "In a metal the axes are much less sure than their mean.", "Left out are defects, melting and other changes of phase, and any anharmonicity beyond the modes' shift with strain.", "A mean coefficient is over the directions, and at one temperature unless a range is named. The bulk moduli are Reuss's bound. Those at 0 and 300 K are the static lattice's at those temperatures' volumes, so they have only the softening that comes from swelling. The modes are grouped by frequency, and their Grüneisen parameters are weighted by heat capacity. Those, the thermal pressures and any compliances are at the volume of 0 K with zero-point motion, and the mean coefficient is the thermal pressure over three times the modulus there.", "The values leave out spin–orbit coupling."], "structure": {"cell": {"a": 4.779, "c": 6.555}, "sites": [["Ta", "3c", 0.5, 0, 0], ["Si", "6i", 0.1583, 0.3166, 0]], "relaxed_in": "r²SCAN", "starting_structure": "a measured one from the Crystallography Open Database"}, "values": {"mean_linear_expansion_at_300_K_1e-6_per_K": 7.2, "expansion_by_axis_at_300_K_1e-6_per_K": {"a": 7.2, "b": 7.2, "c": 7.1}, "thermal_pressure_by_axis_at_300_K_MPa_per_K": {"a": 3.9, "b": 3.9, "c": 4.7}, "compliances_at_0_K_per_TPa": {"S11 + S12": 2.41, "S13": -0.47, "S33": 2.27}, "mean_linear_expansion_by_temperature_1e-6_per_K": {"100 K": 3.3, "200 K": 6.1, "300 K": 7.2, "400 K": 7.6, "500 K": 7.8, "700 K": 8.0, "1000 K": 8.2, "1300 K": 8.2}, "mean_linear_expansion_from_300_to_1000_K_1e-6_per_K": 7.9, "fully_quasi_harmonic_expansion_at_300_K_1e-6_per_K": 7.4, "mean_gruneisen_parameter_at_300_K": 1.63, "mean_frequency_by_third_of_the_modes_cm-1": {"lowest": 150, "middle": 264, "highest": 367}, "gruneisen_parameter_by_third_of_the_modes": {"lowest": 1.7, "middle": 1.7, "highest": 1.6}, "part_of_mean_expansion_by_third_of_the_modes_1e-6_per_K": {"lowest": 2.6, "middle": 2.5, "highest": 2.0}, "thermal_pressure_at_300_K_MPa_per_K": 4.1, "zero_point_swelling_percent_of_volume": 0.46, "volume_at_300_K_Å3_per_atom": 14.53, "density_at_300_K_g_per_cm3": 9.03, "static_bulk_modulus_GPa": 194, "bulk_modulus_at_0_K_GPa": 191, "bulk_modulus_at_300_K_GPa": 188, "heat_capacity_at_constant_pressure_at_300_K_J_per_K_mol_atoms": 22.2, "specific_heat_at_300_K_J_per_g_K": 0.28, "electrons_part_of_heat_capacity_J_per_K_mol_atoms": 0.2, "calculated_wavevectors": [{"at": "L", "modes_as_cm-1_and_gruneisen_parameter": [[131, 1.5], [132, 1.7], [133, 1.6], [140, 1.9], [154, 1.5], [154, 1.5], [156, 1.8], [172, 1.62], [182, 1.79], [205, 1.59], [226, 1.75], [239, 1.74], [256, 1.55], [258, 1.45], [268, 1.64], [293, 2.05], [303, 1.8], [326, 1.72], [328, 1.81], [334, 1.72], [346, 1.54], [367, 1.63], [374, 1.48], [376, 1.48], [380, 1.59], [395, 1.42], [404, 1.53]]}]}, "measured": ["The measured bulk modulus is 192.5 GPa, at room temperature, by resonant ultrasound spectroscopy (quoted by Zhu et al., Zeitschrift für Naturforschung A, 2019).", "Measured: bulk modulus 192.5 GPa (295 K, resonant ultrasound spectroscopy).", "Measured: density 9.14 g/cm³ (given as specific gravity).", "Measured: density 9.14 g/cm³ (hexagonal, theoretical density).", "Measured: heat capacity 65.34 J/(mol K), or 21.78 J/(K·mol of atoms) (298.15 K).", "Measured: heat capacity 15.624 cal/(mol K) (298 K).", "Measured: linear thermal expansion coefficient 8.8 10⁻⁶/K (298 K).", "Measured: linear thermal expansion coefficient 8.9 10⁻⁶/K (hexagonal, in the basal plane, 293 to 1273 K).", "Measured: linear thermal expansion coefficient 8.8 10⁻⁶/K (along c, mean up to 950 C, X-ray lattice parameters).", "Measured: linear thermal expansion coefficient 8.9 10⁻⁶/K (hexagonal).", "Measured: linear thermal expansion coefficient 8.8 10⁻⁶/K (hexagonal, along c).", "Measured: volume 14.47 Å³/atom (diffraction)."], "ground_state": {"method": "r²SCAN", "program": "dft", "energy_above_hull_meV_per_atom": 0, "magnetic_order": "none"}, "notes_on_the_results": {"notes": ["The wavevectors were chosen by the learned potentials PET-OMAD and PET-MAD, which give 7.9 and 9.2 × 10⁻⁶/K for the mean coefficient, on structures that the potentials relaxed and DFT didn't. In our tests such a set typically missed a denser one's mean coefficient by 1%, and one time in ten by 4%, and an axis by three times as much.", "No mode at these wavevectors has a negative Grüneisen parameter.", "In DFT the crystal has no imaginary mode at the wavevectors that were calculated for these numbers, near the volume that zero-point motion gives it. The electrons are smeared by 0.25 eV, which can hide an instability that comes from states near the Fermi level. The crystal is stable throughout the zone in the learned potentials PET-OMAD, PET-MAD and PET-OMat, on structures that the potentials relaxed and DFT didn't.", "A separate calculation of its harmonic spectrum, by frozen waves, found no imaginary mode at its own wavevectors."]}, "run_times": {"this_property": ["The learned potential PET-OMAD, relaxation, and quasi-harmonic phonons in supercells (9-atom unit cell): 2.4 min on 4 vCPUs (AMD EPYC).", "The learned potential PET-MAD, relaxation, and quasi-harmonic phonons in supercells (9-atom unit cell): 4.3 min on 4 vCPUs (AMD EPYC).", "The learned potential PET-OMat, relaxation, and quasi-harmonic phonons in supercells (9-atom unit cell): 2.4 min on 4 vCPUs (AMD EPYC).", "r²SCAN single point, 12 runs (9 atoms, 567 k-points): 16 to 18 s each on 4 vCPUs (AMD EPYC), summing to 3.4 min.", "r²SCAN single point, 32 runs (18 atoms, 96 k-points): 11 to 18 s each on 16 vCPUs (AMD EPYC), summing to 7.2 min.", "Together these used 2.7 vCPU-hours."]}}